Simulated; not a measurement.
{"formula": "LaAu4Zn2Al", "space_group": "R-3m", "property": "electric field gradients and quadrupole couplings", "method": {"name": "r²SCAN", "program": "dft", "known_error": "These runs use's own PAW data, which differ from the ground state's."}, "notes": ["The gradients are for atoms at rest. Vzz is the tensor's principal value of largest size. A coupling is the size of eQVzz/h, for the isotope's tabulated quadrupole moment Q (Stone, IAEA, INDC(NDS)-0833, 2021). A site's number counts its element's sites in the structure's order.", "Spin–orbit coupling is left out, which can move the gradients at and beside Au. In our tests it moved some heavy elements' by next to nothing, and Bi's in Bi₂Se₃ by over half."], "caution": "Some of these results are doubtful; see the notes after them.", "values": {"sites": {"La": {"Vzz_1e21_V_per_m2": 0.65, "asymmetry": 0.0, "isotope": "139La", "quadrupole_coupling_size_MHz": 3.25, "highest_NQR_line_MHz": 0.697}, "Au1": {"Vzz_1e21_V_per_m2": 2.59, "asymmetry": 0.0, "Vzz_axis": "along c (towards a neighbouring Zn)", "isotope": "197Au", "quadrupole_coupling_size_MHz": 34.3, "highest_NQR_line_MHz": 17.2}, "Au2": {"Vzz_1e21_V_per_m2": 4.71, "asymmetry": 0.0, "Vzz_axis": "along c (towards a neighbouring Al)", "isotope": "197Au", "quadrupole_coupling_size_MHz": 62.3, "highest_NQR_line_MHz": 31.1}, "Zn": {"Vzz_1e21_V_per_m2": 3.07, "asymmetry": 0.0, "isotope": "67Zn", "quadrupole_coupling_size_MHz": 9.07, "highest_NQR_line_MHz": 2.72}, "Al": {"Vzz_1e21_V_per_m2": 0.65, "asymmetry": 0.0, "isotope": "27Al", "quadrupole_coupling_size_MHz": 2.32, "highest_NQR_line_MHz": 0.695}}}, "structure": {"cell": {"a": 4.425, "c": 27.164}, "sites": [["La", "3a", 0, 0, 0], ["Au", "6c", 0, 0, 0.1353], ["Au", "6c", 0, 0, 0.4018], ["Zn", "6c", 0, 0, 0.2422], ["Al", "3b", 0, 0, 0.5]], "relaxed_in": "r²SCAN", "starting_structure": "a calculated one from the Alexandria database"}, "ground_state": {"method": "r²SCAN", "program": "dft", "energy_above_hull_meV_per_atom": 69, "magnetic_order": "none"}, "notes_on_the_results": {"notes": ["By Löwdin's projections in the DFT code, Au1's d orbitals hold 9.70 electrons, and dxy + dx²−y² − (dxz + dyz)/2 − dz² is −0.05, with z along the axis of Vzz; Au2's d orbitals hold 9.65 electrons, and dxy + dx²−y² − (dxz + dyz)/2 − dz² is +0.04, with z along the axis of Vzz. These counts move charge from anions to cations, so they compare only between sites with like neighbours, and to about 0.03 electron. A positive imbalance makes Vzz more positive, but uneven p orbitals, which aren't counted, often outweigh it.", "The gradient at Au1 and Au2 is less sure than the known error says. Those of linear gold(I) were 11 to 38% too small, and those of square-planar gold(III) up to 1.9 mm/s off, most of all where the measured one is near zero.", "At La, Zn and Al, a coarser mesh of k-points may change the gradient by up to a quarter, or by 0.04 × 10²¹ V/m² where it is small."]}, "run_times": {"this_property": ["r²SCAN single point with electric field gradients (8 atoms, 2,700 k-points): 89 s on 4 vCPUs (Intel Xeon).", "r²SCAN single point with electric field gradients on a coarser k-mesh as a check (8 atoms, 1,350 k-points): 24 s on 4 vCPUs (Intel Xeon).", "r²SCAN single point (8 atoms, 722 k-points): 27 s on 4 vCPUs (AMD EPYC).", "Together these used 9.3 vCPU-minutes."]}}